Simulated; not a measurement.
{"formula": "NaCrPaS4", "space_group": "Imma", "property": "magnetic ground state among collinear orders", "method": {"name": "r²SCAN", "program": "dft", "known_error": "On compounds of Ce, Yb and the actinides in our tests, it told rightly whether a magnet has a net moment or is an antiferromagnet in 29 of 41, and gave moments to 30 of 43 that have no magnetic order. Its competing phases and elements may have used any of our builds. Put on one zero, their energies agreed within 0.13 meV per atom in nine of ten, but about one magnetic run in fifty ended in another state."}, "notes": ["The moments are spins alone, and a site's is that within a sphere whose radius is about 0.4 of its atom's shortest bond.", "A label such as S1 counts that element's sites, in the structure's order.", "The values with spin–orbit coupling rest on a further run, with no atom moved and the spins started along c. All the others leave it out.", "The polarisation is averaged over about 0.1 eV.", "Few compounds of Pa have been made, so a missing competing phase is likelier than usual.", "A partly filled 5f shell has several states in r²SCAN, and a calculation can end in one that is up to 0.1 eV per atom above the lowest, with another gap and another ranking of the magnetic orders.", "The moments on protactinium are the spins alone, without the orbital moment, which opposes the spin and is usually as large or larger. The real moments on protactinium, and their order, may be quite different, or they may vanish.", "Without a U, r²SCAN can turn an insulating sulfide or selenide with moments into a metal, as r²SCAN did GaV₄S₈ in our tests, though most such metals had no gap in HSE06 either.", "r²SCAN can give a metal moments that are too large, or that the real one lacks, and can choose the wrong order."], "caution": "Some of these results are doubtful; see the notes after them.", "structure": {"cell": {"a": 7.426, "b": 8.414, "c": 10.326}, "sites": [["Na", "4e", 0, 0.25, 0.671], ["Cr", "4c", 0.25, 0.25, 0.25], ["Pa", "4a", 0, 0, 0], ["S", "8h", 0, 0.0563, 0.2549], ["S", "8i", 0.228, 0.25, 0.9991]], "relaxed_in": "r²SCAN", "starting_structure": "a calculated one from the Alexandria database"}, "values": {"magnetic_order": "ferromagnetic", "kind_of_order_is_decided_in_this_method": true, "net_moment_μB_per_formula_unit": 4.0, "magnetisation_T": 0.29, "site_moments_μB": {"Cr": 3.13, "Pa": 0.55, "S1": -0.06, "S2": -0.04}, "spin_polarisation_at_fermi_level_percent": 100, "whole_band_gap_of_the_insulating_spin_eV": 2.65, "with_spin_orbit": {"sizes_of_spin_moments_μB": {"Cr": 3.14, "Pa": 0.44}, "net_spin_moment_μB_per_formula_unit": 3.93}, "without_it_on_the_same_k_points": {"sizes_of_spin_moments_μB": {"Cr": 3.13, "Pa": 0.55}, "net_spin_moment_μB_per_formula_unit": 4.0}, "list_of_orders": [{"order": "parallel spins", "energy_meV_per_magnetic_atom": 0}, {"order": "spins opposed in half of the Cr–Cr pairs at 3.71 Å, none of the Cr–Pa pairs at 3.81 Å and none of the Cr–Cr pairs at 6.66 Å (0.5 μB on only half of the Pa)", "energy_meV_per_magnetic_atom": 24}, {"order": "spins opposed in half of the Cr–Cr pairs at 3.71 Å, 1/4 of the Cr–Pa pairs at 3.81 Å and half of the Cr–Cr pairs at 6.66 Å", "energy_meV_per_magnetic_atom": 24}, {"order": "spins opposed in all of the Cr–Cr pairs at 3.71 Å and all at 6.66 Å (0.1 μB on Pa)", "energy_meV_per_magnetic_atom": 25}]}, "ground_state": {"method": "r²SCAN", "program": "dft", "energy_above_hull_meV_per_atom": 79}, "notes_on_the_results": {"notes": ["By their coarse meshes of k-points, the list's energies can be several meV off.", "This is the lowest state found from 12 collinear starts. The list's distances and energies, per Cr or Pa atom, are from rougher runs with fewer k-points, on the structure relaxed from parallel spins. With the two compared states relaxed and with the full k-points, the best other state (spins opposed in all of the Cr–Cr pairs at 3.71 Å and all at 6.66 Å) lies 12.3 meV per Cr or Pa atom higher. The list leaves out further states, from +25 up.", "The best other state, which lay at +25 meV per Cr or Pa atom in the rougher runs, has relaxed into a structure that differs from the ground state's by a strain of up to 1.2% and shifts of up to 0.10 Å. A start with parallel spins that is relaxed from there reaches no clearly lower form.", "It is a half-metal, with its gap in the minority spin. r²SCAN puts the filled 5f levels of protactinium too high and the empty ones too low, which can close a gap, and then makes its magnetic order and spin polarisation unreliable.", "Spin–orbit coupling takes the ground state's density of states at the Fermi level from 0.27 to 0.42 per eV per atom."]}}